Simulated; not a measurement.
{"formula": "Gd5Y3O12", "space_group": "I2_12_12_1", "property": "band gap", "method": {"name": "HSE06, without phonons or spin–orbit coupling", "program": "dft"}, "notes": ["The least direct gap is taken within one spin.", "HSE06's band edges were sought on its k-mesh, at points where the ground state's bands lie at or near their edges, and where its own levels pointed to a narrower gap. So a place that symmetry doesn't fix is usually taken from those bands, and is only rough.", "HSE06 with spin–orbit coupling isn't set up here for magnets.", "Coordinates of k are in the reciprocal axes of the conventional cell.", "The remaining notes are on the crystal's structure and ground state.", "r²SCAN can choose the wrong magnetic order, or give one to a crystal that really has none."], "caution": "The crystal's structure or ground state is in some doubt; see the notes after the results.", "structure": {"cell": {"a": 10.723, "b": 10.728, "c": 10.736}, "sites": [["Gd", "4a", 0.0322, 0, 0.25], ["Gd", "4b", 0.25, 0.4686, 0], ["Gd", "4b", 0.25, 0.9676, 0], ["Gd", "4c", 0, 0.25, 0.0316], ["Gd", "4c", 0, 0.25, 0.5331], ["Y", "4a", 0.5329, 0, 0.25], ["Y", "8d", 0.2488, 0.2498, 0.7507], ["O", "8d", 0.1088, 0.3497, 0.8779], ["O", "8d", 0.1113, 0.1528, 0.3788], ["O", "8d", 0.1195, 0.1092, 0.6536], ["O", "8d", 0.1216, 0.3893, 0.1522], ["O", "8d", 0.1518, 0.3792, 0.6122], ["O", "8d", 0.1525, 0.1214, 0.1103]], "relaxed_in": "r²SCAN", "starting_structure": "a calculated one from the Materials Project"}, "values": {"band_gap_eV": 5.3, "gap_type": "between opposite spins", "valence_top_at": "near k = (0.44, 0, 0)", "conduction_bottom_at": "Γ", "least_direct_gap_eV": 5.33, "least_direct_gap_at": "Γ", "band_gap_with_spin_orbit_eV": null}, "ground_state": {"method": "r²SCAN", "program": "dft", "energy_above_hull_meV_per_atom": 0, "band_gap_eV": 4.12, "magnetic_order": "ferrimagnetic", "kind_of_order_is_decided_in_this_method": false}, "notes_on_the_results": {"notes": ["The valence top is in the majority spin, and the conduction bottom in the other.", "At their nearest, the two edges' k-points lie 0.26 Å⁻¹ apart.", "The remaining notes are on the crystal's structure and ground state.", "The magnetic order is undecided, since the lowest states are too close to rank with confidence."], "on_the_method": {"known_error": "In our tests on crystals other than halides to which it gave 4 to 6 eV, HSE06 missed 14 measured band gaps by 0.4 eV on average, nearly always too narrow, and 28 edges of absorption by as much, either way."}}, "run_times": {"this_property": ["HSE06 single point with band energies (40 atoms, 2×2×2 k-mesh, bands at 4 k-points, spin-polarised): 1.9 min on 32 vCPUs (AMD EPYC)."]}}